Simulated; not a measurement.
{"molecule": "TaCl5(NCMe)", "what": "The cross section and rate for the ionisation of (acetonitrile)pentachlorotantalum by electrons, with its polarisability, in the gas", "formula": "C2H3Cl5NTa", "ligands": {"NCMe": "acetonitrile"}, "about": "Each species is calculated as one molecule in vacuum, in its lowest form found. Molecules are chosen to fill series, and some have never been made.", "series": ["The ions of MCl5(NCMe), in the gas", "The ions of TaCl5L (L neutral), in the gas"], "method": {"structure": "The lowest form found of the neutral, a singlet, from starts that the learned potential OrbMol-v2 proposed. It was relaxed in ωB97X-D3(BJ), in PySCF.", "cross_section": "The binary-encounter-Bethe (BEB) model of Kim and Rudd (Phys. Rev. A 50, 3954), a formula with no fitted constant, on the binding and kinetic energies of Hartree–Fock orbitals from PySCF 2.15.1. Those are in def2-TZVP. The level with the largest share (87%) of the orbital that ωB97X-D3(BJ)'s ion lacks is moved to ωB97M-V's vertical ionisation energy, as is any that lies above that, and the others keep Hartree–Fock's energies, which are often too deep. The rates depend strongly on those levels, so they're rougher than the peak. It's the total over all the ions that a collision gives, but leaves out excitation followed by autoionisation. Orbitals of like energies are listed together. Atoms beyond Ne have that basis uncontracted, and SBKJC core potentials, after Huo and Kim (Chem. Phys. Lett. 319, 576). Ionisation from those cores is left out.", "on_G₀W₀'s_levels": "The same sum, on ωB97X-D3(BJ)'s orbitals in that basis, with their binding energies from PySCF's G₀W₀ (density-fitted, by analytic continuation), and with no level moved. Each estimates a band of the photoelectron spectrum, without spin–orbit coupling, though beyond about 20 eV a real band often breaks up into satellites. Levels that DFT puts deeper than 40 eV only keep DFT's energies, and are marked so. A level's make-up is Löwdin's, in the free atoms' orbitals.", "dipole_and_polarisability": "ωB97M-V without its VV10 term, in PySCF, with all electrons in x2c-TZVPPall and diffuse functions. The polarisability is the electronic part alone, from the dipole in small static fields."}, "checks_against_measurements": ["On 1 measured peak cross section of a transition metal's compound, BEB on Hartree–Fock's levels is off by 0.30 Å² (2.0%), but that is too few to judge. BEB on G₀W₀'s levels is off by 9.7%.", "The rates, and the cross sections away from the peak, aren't checked.", "On 23 measured first photoelectron bands of transition metals' compounds (mostly closed shells), G₀W₀ is off by a mean of 0.25 eV (2.6%) and at most 0.7 eV, which passes the limit of 5% that was set beforehand. Their deeper levels aren't checked.", "On 16 measured polarisabilities (of hydrides, halides, three metallocenes and OsO4), ωB97M-V is off by a mean of 0.31 Å³ (3.6%), which passes the limit of 6% that was set beforehand, as do its trends. It had no case like this one, so this counts as unchecked."], "doubts": ["Some of these results are doubtful; see the notes after them."], "vertical_ionisation_energy_eV": {"ωB97M-V": 10.33, "PBE0-D3(BJ)": 9.82, "r²SCAN-D4": 9.53, "B2GP-PLYP-D3(BJ)": 10.0}, "Hartree–Fock_orbitals_[binding_eV,kinetic_eV,electrons]": [[11.3, 26.0, 2, "moved to the ionisation energy"], [12.0, 24.9, 10], [12.6, 25.3, 2], [13.5, 26.9, 4], [14.0, 23.3, 4], [14.5, 20.4, 2], [14.8, 27.6, 2], [15.2, 26.9, 2], [15.4, 33.6, 4], [15.5, 23.9, 2], [18.6, 27.3, 4], [19.2, 42.3, 2], [21.1, 44.9, 2], [28.9, 15.9, 6], [29.5, 15.7, 2], [29.8, 32.7, 2], [30.0, 20.4, 2], [35.8, 61.1, 2], [53.3, 46.8, 6], [92.5, 36.3, 2], [308.8, 435.8, 4], [425.9, 601.9, 2]], "BEB_cross_section_Å²": {"12 eV": 0.238, "15 eV": 2.71, "20 eV": 8.57, "30 eV": 16.7, "50 eV": 23.4, "70 eV": 24.7, "100 eV": 24.0, "200 eV": 18.9, "500 eV": 11.0, "1000 eV": 6.64}, "its_peak": {"eV": 74, "Å²": 24.7}, "BEB_rate_coefficient_for_Maxwellian_electrons_m³_per_s": {"kT = 2 eV": {"value": 3.8e-16, "with_the_methods'_highest_and_lowest_ionisation_energies": [3.8e-16, 4.6e-16]}, "kT = 3 eV": {"value": 3.9e-15, "with_the_methods'_highest_and_lowest_ionisation_energies": [3.9e-15, 4.2e-15]}, "kT = 5 eV": {"value": 2.9e-14, "with_the_methods'_highest_and_lowest_ionisation_energies": [2.9e-14, 3.1e-14]}, "kT = 10 eV": {"value": 1.6e-13, "with_the_methods'_highest_and_lowest_ionisation_energies": [1.6e-13, 1.7e-13]}}, "on_G₀W₀'s_levels": {"G₀W₀_levels_[binding_eV,kinetic_eV,electrons,make-up]": [[10.3, 26.4, 2, "100% Cl 3p"], [11.0, 25.1, 10, "99% Cl 3p"], [11.4, 26.5, 2, "93% Cl 3p"], [12.3, 26.6, 4, "87% Cl 3p"], [12.8, 24.7, 4, "72% Cl 3p"], [13.1, 20.9, 2, "74% Cl 3p, 26% Ta 5d"], [13.5, 27.9, 4, "75% Cl 3p"], [14.0, 24.4, 2, "76% Cl 3p"], [14.5, 34.6, 4, "41% N 2p, 27% C 2p"], [17.0, 43.7, 2, "41% N 2p, 26% C 2p"], [17.5, 28.1, 4, "62% C 2p, 24% H 1s"], [18.9, 43.4, 2, "36% C 2p"], [24.1, 16.0, 6, "93% Cl 3s"], [24.6, 15.8, 2, "85% Cl 3s"], [25.3, 21.8, 2, "61% Cl 3s"], [26.1, 32.7, 2, "36% C 2s, 21% Cl 3s"], [30.6, 62.1, 2, "43% N 2s, 28% C 2s"], [47.9, 46.6, 6, "98% Ta 5p", "DFT's"], [82.5, 36.7, 2, "98% Ta 5s", "DFT's"], [282.5, 435.3, 4, "99% C 1s", "DFT's"], [394.3, 601.2, 2, "99% N 1s", "DFT's"]], "BEB_cross_section_Å²": {"12 eV": 0.848, "15 eV": 4.65, "20 eV": 11.6, "30 eV": 20.7, "50 eV": 27.7, "70 eV": 28.9, "100 eV": 27.7, "200 eV": 21.4, "500 eV": 12.3, "1000 eV": 7.42}, "its_peak": {"eV": 69, "Å²": 28.9}, "BEB_rate_coefficient_for_Maxwellian_electrons_m³_per_s": {"kT = 2 eV": 6.4e-16, "kT = 3 eV": 5.9e-15, "kT = 5 eV": 4e-14, "kT = 10 eV": 2.1e-13}, "agreement": "Its first level, at 10.35 eV, is within 1% of ωB97M-V's vertical ionisation energy. Its peak is 17% above that on Hartree–Fock's levels, and its rate at kT = 3 eV is 52% above theirs."}, "in_ωB97M-V": {"dipole_moment_D": 7.86, "mean_polarisability_Å³": 22.3}, "atoms_in_ωB97X-D3(BJ)_Å": "Ta 0.000 0.000 0.000; Cl -1.433 1.639 0.816; Cl 1.084 -1.584 -1.313; Cl -1.597 -1.601 0.543; Cl 1.236 1.664 -1.054; Cl 1.287 -0.219 1.846; C -2.773 0.449 -3.997; C -1.950 0.319 -2.807; N -1.303 0.216 -1.873; H -3.351 1.372 -3.937; H -2.131 0.475 -4.878; H -3.450 -0.404 -4.061", "notes_on_the_results": {"doubts": ["ωB97M-V lies 0.33 eV outside the other functionals' range for the vertical ionisation energy, so the main value is unsure. In smaller compounds of transition metals where it did so, CCSD(T) usually lay towards the others."]}, "run_times": ["ωB97X-D3(BJ) relaxations of a neutral species, with its vibrations, and its single points in four functionals and with spin–orbit coupling, and its ions at that structure, its Hartree–Fock orbitals and its dipole in small fields, in PySCF (12 atoms): 1,435 s on 16 vCPUs (AMD EPYC).", "ωB97X-D3(BJ) single points of a neutral and its cation, with the neutral's Hartree–Fock orbitals and G0W0 levels, in PySCF (12 atoms): 264 s on 16 vCPUs (Intel Xeon)."]}